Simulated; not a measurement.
{"formula": "CoRh2O4", "space_group": "Fd-3m", "property": "surface energy and band edges", "of": {"face": "(3 1 1)", "terminations": ["3 O, with O at 0.19 Å beneath it as cut", "Rh, with 3 O at 0.58 Å beneath it as cut"]}, "method": {"name": "r²SCAN+U (U = 2.3 eV on Co) on a slab", "program": "dft"}, "notes": ["The cut breaks 14.9 Rh–O (2.05 Å) and 3.3 Co–O (1.99 Å) bonds per nm², for the two new faces together.", "The slab's two sides differ, so its energy and stress are their means, and any pair of numbers is in the order of the terminations.", "The slab is bare and stoichiometric. A learned potential (PET-OMat) chose its cut and starting positions, from which r²SCAN+U relaxed it, with its middle held.", "The remaining notes are on the crystal's structure and ground state.", "In our tests on oxides, the gap in r²SCAN with a U missed measured ones by 0.5 eV on average, and was about as often too wide as too narrow.", "r²SCAN+U can choose the wrong magnetic order, or give one to a crystal that really has none."], "caution": "Some of these results are doubtful; see the notes after them.", "structure": {"origin_choice": 2, "cell": {"a": 8.528}, "sites": [["Co", "8a", 0.125, 0.125, 0.125], ["Rh", "16d", 0.5, 0.5, 0.5], ["O", "32e", 0.26, 0.26, 0.26]], "relaxed_in": "r²SCAN+U (U = 2.3 eV on Co)", "starting_structure": "a calculated one from the Materials Project", "slab": {"atoms": 84, "thickness_A": 15.4, "surface_cell": {"a": 6.03, "b": 10.44, "gamma": 106.8}}}, "values": {"mean_surface_energy_J_per_m2": null, "ionisation_energy_eV": null, "electron_affinity_eV": null}, "ground_state": {"method": "r²SCAN+U", "program": "dft", "energy_above_hull_meV_per_atom": 0, "magnetic_order": "antiferromagnetic"}, "notes_on_the_results": {"notes": ["The slab, or the cell that it's set against, may not have kept the crystal's state of spins and orbitals, since the slab has under a quarter of that cell's gap. So its figures are unreliable, and none is given as a value.", "In the slab's middle, the orbitals that have a U started from the crystal's own filling. Near its faces they went on from a thinner slab's, which had started from that too. The free atoms were slightly shaken. Some or all of the outer Co ions ended in another filling than the crystal's. The outer ions' other fillings weren't searched, and one may lie lower."], "on_the_method": {"known_error": "None applies, since it gives no value."}}, "run_times": {"this_property": ["The learned potential PET-OMat, first guess at the structure, which DFT may not use (14 atoms): 7 s on 4 vCPUs (AMD EPYC).", "The learned potential PET-OMat, screening and relaxations of candidate slabs, 4 runs: from 59 s (at most 96 atoms, 1 face) to 5.5 min (at most 96 atoms, 7 faces) on 16 vCPUs (AMD EPYC), summing to 13 min.", "r²SCAN+U single point, 25 runs (spin-polarised): from 41 s (42 atoms, 16 k-points, cell with vacuum) to 31 min (84 atoms, 81 k-points, cell with vacuum) on 16 vCPUs (AMD EPYC), summing to 3.3 h.", "r²SCAN+U single point, 6 runs (spin-polarised): from 25 s (14 atoms, 80 k-points) to 78 s (28 atoms, 48 k-points) on 4 vCPUs (AMD EPYC), summing to 4.5 min.", "r²SCAN+U single point (84 atoms, 54 k-points, spin-polarised, cell with vacuum): 12 min on 32 vCPUs (AMD EPYC).", "r²SCAN+U relaxation in a fixed cell, 18 runs (spin-polarised): from 20 s (14 atoms, 80 k-points, 5 steps) to 32 min (70 atoms, 36 k-points, cell with vacuum, 5 steps) on 16 vCPUs (AMD EPYC), summing to 2.4 h.", "r²SCAN+U relaxation in a fixed cell, 2 runs (84 atoms, spin-polarised, cell with vacuum): 12 min (24 k-points, 5 steps) and 18 min (25 k-points, 4 steps) on 32 vCPUs (AMD EPYC).", "HSE06 single point (14 atoms, 4×4×4 k-mesh, spin-polarised): 30 s on 16 vCPUs (AMD EPYC).", "r²SCAN+U single point with band energies (14 atoms, 4×4×4 k-mesh, bands at 1 k-point, spin-polarised): 12 s on 4 vCPUs (AMD EPYC).", "HSE06 single point, with its SCF unconverged, 4 runs (spin-polarised, cell with vacuum): from 17 min to 47 min (both of those: 42 atoms, 16 k-points) on 16 vCPUs (AMD EPYC), summing to 1.7 h.", "r²SCAN+U relaxation in a fixed cell, with its SCF unconverged (84 atoms, 6 k-points, spin-polarised, cell with vacuum): 36 min on 16 vCPUs (Intel Xeon).", "r²SCAN+U relaxation in a fixed cell, unfinished (84 atoms, 6 k-points, spin-polarised, cell with vacuum): 5.0 h on 32 vCPUs (AMD EPYC).", "HSE06 single point, unfinished, 2 runs (56 atoms, 8 k-points, spin-polarised, cell with vacuum): 6.7 h each on 16 vCPUs (AMD EPYC).", "Together these used 527 vCPU-hours.", "These runs were for 7 cuts of its faces together."]}}